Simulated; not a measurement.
{"formula": "Pd13Cu3", "space_group": "Amm2", "property": "electric field gradients and quadrupole couplings", "method": {"name": "r²SCAN", "program": "our DFT code", "known_error": "In our tests on 74 crystals, none a known magnet or with a U, 83 quadrupole couplings lay typically 10% from the measured ones, but small ones can be far off, and in four salts with nearly degenerate d orbitals Fe's Mössbauer splittings were mostly 1.6 to 3 times too large."}, "notes": ["The gradients are for atoms at rest. Vzz is the tensor's principal value of largest size. A coupling is the size of eQVzz/h, for the isotope's tabulated quadrupole moment Q (Stone, IAEA, INDC(NDS)-0833, 2021). A site's number counts its element's sites in the structure's order.", "The gradients are those of the magnetic state, whose order, uneven filling of the orbitals or slight distortion can give a site a gradient or an asymmetry that the structure's symmetry forbids. Where it makes a site's atoms differ, the largest is given. An NQR line leaves out the hyperfine field of that order, which would split it."], "caution": "Some of these results are doubtful; see the notes after them.", "values": {"sites": {"Pd1": {"Vzz_1e21_V_per_m2": 2.12, "asymmetry": 0.9, "isotope": "105Pd", "quadrupole_coupling_size_MHz": 33.9, "highest_NQR_line_MHz": 9.12}, "Pd2": {"Vzz_1e21_V_per_m2": -1.7, "asymmetry": 0.81, "isotope": "105Pd", "quadrupole_coupling_size_MHz": 27.2, "highest_NQR_line_MHz": 7.42}, "Pd3": {"Vzz_1e21_V_per_m2": -0.69, "asymmetry": 0.68, "isotope": "105Pd", "quadrupole_coupling_size_MHz": 11.0, "highest_NQR_line_MHz": 3.07}, "Pd4": {"Vzz_1e21_V_per_m2": -0.55, "asymmetry": 0.17, "isotope": "105Pd", "quadrupole_coupling_size_MHz": 8.74, "highest_NQR_line_MHz": 2.61}, "Pd5": {"Vzz_1e21_V_per_m2": 1.36, "asymmetry": 0.34, "isotope": "105Pd", "quadrupole_coupling_size_MHz": 21.7, "highest_NQR_line_MHz": 6.38}, "Pd6": {"Vzz_1e21_V_per_m2": -1.8, "asymmetry": 0.07, "isotope": "105Pd", "quadrupole_coupling_size_MHz": 28.6, "highest_NQR_line_MHz": 8.59}, "Pd7": {"Vzz_1e21_V_per_m2": -1.73, "asymmetry": 0.29, "isotope": "105Pd", "quadrupole_coupling_size_MHz": 27.6, "highest_NQR_line_MHz": 8.16}, "Cu1": {"Vzz_1e21_V_per_m2": -0.69, "asymmetry": 0.89, "Vzz_axis": "along c", "isotope": "63Cu", "quadrupole_coupling_size_MHz": 3.68, "highest_NQR_line_MHz": 2.07}, "Cu2": {"Vzz_1e21_V_per_m2": -0.16, "asymmetry": 0.84, "Vzz_axis": "at 68° to its shortest bond (to Pd)", "isotope": "63Cu", "quadrupole_coupling_size_MHz": 0.844, "highest_NQR_line_MHz": 0.469}}}, "structure": {"cell": {"a": 7.697, "b": 7.722, "c": 7.737}, "sites": [["Pd", "2a", 0, 0, 0.0004], ["Pd", "2a", 0, 0, 0.4924], ["Pd", "2b", 0.5, 0, 0.0001], ["Pd", "4c", 0.2555, 0, 0.7442], ["Pd", "4d", 0, 0.2475, 0.2459], ["Pd", "4e", 0.5, 0.2412, 0.2492], ["Pd", "8f", 0.2536, 0.2473, 0.4963], ["Cu", "2b", 0.5, 0, 0.496], ["Cu", "4c", 0.2508, 0, 0.2477]], "relaxed_in": "r²SCAN", "starting_structure": "a calculated one from the Alexandria database"}, "ground_state": {"method": "r²SCAN", "program": "our DFT code", "energy_above_hull_meV_per_atom": 12, "magnetic_order": "ferromagnetic", "kind_of_order_is_decided_in_this_method": false}, "notes_on_the_results": {"notes": ["By Löwdin's projections, Cu1's d orbitals hold 9.78 electrons, and dxy + dx²−y² − (dxz + dyz)/2 − dz² is −0.02, with z along the axis of Vzz; Cu2's d orbitals hold 9.78 electrons, and dxy + dx²−y² − (dxz + dyz)/2 − dz² is 0.00, with z along the axis of Vzz. These counts move charge from anions to cations, so they compare only between sites with like neighbours, and to about 0.03 electron. A positive imbalance makes Vzz more positive, but uneven p orbitals, which aren't counted, often outweigh it.", "The gradient at Pd1, Pd2, Pd3, Pd4, Pd5, Pd6 and Pd7 is what is left of large parts that cancel. In our repeats of gradients over 0.3 × 10²¹ V/m² that passed our other checks, our DFT code's and VASP's sizes differed by over a quarter at 3 of 36 sites of Pd and 12 of 55 of Pt.", "At Pd1, Pd2, Pd3, Pd4, Pd5, Pd6 and Pd7, a coarser mesh of k-points may change the gradient by up to a quarter, or by 0.04 × 10²¹ V/m² where it is small.", "Where the asymmetry is near 1, Vzz's sign and axis say little.", "The remaining notes are on the crystal's structure and ground state.", "The magnetic order is undecided, since the lowest states are too close to rank with confidence. DFT often gives a metal weak moments that the real one lacks, so this one's may not be real."]}, "run_times": {"this_property": ["Our DFT code, r²SCAN single point with electric field gradients, 2 runs (16 atoms, spin-polarised): 2.9 min (392 k-points) and 7.4 min (810 k-points) on 16 vCPUs (Intel Xeon).", "Our DFT code, r²SCAN single point (16 atoms, 392 k-points, spin-polarised): 2.7 min on 16 vCPUs (Intel Xeon).", "Together these used 3.5 vCPU-hours."]}}